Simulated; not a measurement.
{"material": "amorphous Si₀.₉Ba₀.₁O₁.₉ on InAlAs₂", "family": "amorphous insulators on silicon, germanium and other cubic channels", "design": {"channel": "InAlAs2", "host": "Si", "guest": "Ba", "share": 0.1, "nitrogen": 0}, "what": "one periodic stack of amorphous Si₀.₉Ba₀.₁O₁.₉ and InAlAs₂(001), with two interfaces", "formula": "Al24Ba5In24As40O113Si48", "method": "A stack is periodic, with two abrupt interfaces on InAlAs₂(001), and has no native oxide, interlayer, hydrogen or fixed charge. Both of the channel's faces end in Al and In. The insulator has just enough extra anions to take the electrons of the faces' cut bonds. The channel is an unstrained, ordered cell of eight atoms, and not a random alloy. The insulator was melted and quenched between the faces by the learned potential PET-MAD, with every mass set to 25 u, under restraints that keep the channel whole, its back bonds free of anions, the anions apart and the film unpolarised. Then r²SCAN relaxed it for up to about eight steps at one k-point, with the channel's inner planes held, and lined up the two sides by the potentials at their atoms. The insulator's edges are medians over 6 cells of the glass alone, which PET-MAD quenched and r²SCAN relaxed. They are from PBE0 with 1/ε∞ of exact exchange, in one snapshot of PET-MAD's zero-point and 300 K vibrations. The channel's edges are HSE06's at r²SCAN's lattice, with the valence edge raised as spin–orbit coupling raises r²SCAN's. The code is our DFT code, but for the channel's lattice and spin–orbit shift and the glass's ε∞, which are VASP's.", "check_against_measurements": {"summary": "This method failed its check, against internal photoemission from one group on 12 channels and photoemission from seven groups on silicon. Between channels, a change in the insulator's conduction edge over the channel's valence edge was 0.68 eV off (root mean square), where 0.5 was allowed and predicting no change gives 0.70. A change of insulator was 0.69 eV off for electrons, against 0.64, and 0.87 for holes, against 0.92. Without silica, both were about twice as far off as predicting no change. Against internal photoemission, the conduction edges of insulators other than silica lay 0.5 eV too low on silicon, on average, and 0.5 eV too high on germanium. Barriers for holes were 0.7 eV too high on average, and Al₂O₃'s and HfO₂'s on silicon 0.9 to 2.3 eV too high. Nine of the alloy channels weren't compared, SiGe among them. The channel's gap, which the barrier for electrons subtracts, is unchecked, as are the density, the permittivity and the bonds.", "properties": {}}, "caveats": ["The potential feels no long-range field, and it sets where the ions near the interface end up, and so the interface's dipole. Melting eight pairs again in r²SCAN moved their mean barriers by up to 0.7 eV, and the standard errors leave that out.", "A stack has a gap if r²SCAN gives it over 0.3 eV at its one k-point. The others are averaged in, and the mean is unsound if they are the majority.", "By our own rule, a cell is partly crystallised if its cations' strongest Bragg peak is over half a perfect crystal's. Glassy ones have 0.15 to 0.4 of it, and some lie between.", "The hybrid's gaps of these glasses can miss those of real films by about 2 eV either way. Silica's is 9.9 eV against a measured 8.9 (Afanas'ev and Stesmans, 2000)."], "this_stack": {"electron_barrier_ev": 2.848, "hole_barrier_ev": 4.069, "r2scan_gap_at_one_k_point_ev": 1.424}, "mean_of_all_stacks": {"electron_barrier_ev": 3.029, "hole_barrier_ev": 3.888, "percent_with_a_gap": 100.0}, "partly_crystallised": false, "strongest_bragg_peak_of_the_cations": 0.141, "mean_atom_of_the_channel_faces": {"bonds_to_insulator_anions": 2.062, "bonds_to_insulator_cations": 0.125, "bonds_along_the_face": 0.0, "share_with_under_four_bonds": 0.188}, "largest_force_left_ev_angstrom": 0.141, "quench_ps": 13.8, "structure_from_learned_potential": {"lattice_angstrom": [[11.771, 0.0, 0.0], [0.0, 11.771, 0.0], [0.0, 0.0, 33.605]], "sites_fractional": [["Al", 0.0079, 0.9897, 0.431], ["In", 0.2456, 0.2491, 0.4299], ["Al", 0.0114, 0.5402, 0.4517], ["In", 0.2902, 0.7697, 0.4247], ["Al", 0.4516, 0.0212, 0.4665], ["In", 0.7856, 0.2414, 0.4492], ["Al", 0.466, 0.4751, 0.4318], ["In", 0.7977, 0.811, 0.4231], ["As", 0.0978, 0.3782, 0.3936], ["As", 0.3984, 0.1188, 0.3968], ["As", 0.1231, 0.8681, 0.3866], ["As", 0.4004, 0.6198, 0.3856], ["As", 0.6267, 0.3672, 0.4015], ["As", 0.8947, 0.1318, 0.3931], ["As", 0.6016, 0.8859, 0.3994], ["As", 0.8865, 0.6224, 0.3949], ["Al", 0.0021, 0.2529, 0.3482], ["In", 0.2575, 0.0077, 0.3498], ["Al", 0.9994, 0.7438, 0.349], ["In", 0.2421, 0.4931, 0.3498], ["Al", 0.506, 0.2507, 0.3531], ["In", 0.7463, 0.0037, 0.3525], ["Al", 0.5156, 0.7589, 0.3489], ["In", 0.7463, 0.4989, 0.3523], ["As", 0.1142, 0.125, 0.3065], ["As", 0.3858, 0.375, 0.3065], ["As", 0.1142, 0.625, 0.3065], ["As", 0.3858, 0.875, 0.3065], ["As", 0.6142, 0.125, 0.3065], ["As", 0.8858, 0.375, 0.3065], ["As", 0.6142, 0.625, 0.3065], ["As", 0.8858, 0.875, 0.3065], ["Al", 0.0, 0.0, 0.2627], ["In", 0.25, 0.25, 0.2627], ["Al", 0.0, 0.5, 0.2627], ["In", 0.25, 0.75, 0.2627], ["Al", 0.5, 0.0, 0.2627], ["In", 0.75, 0.25, 0.2627], ["Al", 0.5, 0.5, 0.2627], ["In", 0.75, 0.75, 0.2627], ["As", 0.1142, 0.375, 0.2189], ["As", 0.3858, 0.125, 0.2189], ["As", 0.1142, 0.875, 0.2189], ["As", 0.3858, 0.625, 0.2189], ["As", 0.6142, 0.375, 0.2189], ["As", 0.8858, 0.125, 0.2189], ["As", 0.6142, 0.875, 0.2189], ["As", 0.8858, 0.625, 0.2189], ["Al", 0.0, 0.25, 0.1751], ["In", 0.25, 0.0, 0.1751], ["Al", 0.0, 0.75, 0.1751], ["In", 0.25, 0.5, 0.1751], ["Al", 0.5, 0.25, 0.1751], ["In", 0.75, 0.0, 0.1751], ["Al", 0.5, 0.75, 0.1751], ["In", 0.75, 0.5, 0.1751], ["As", 0.1142, 0.125, 0.1314], ["As", 0.3858, 0.375, 0.1314], ["As", 0.1142, 0.625, 0.1314], ["As", 0.3858, 0.875, 0.1314], ["As", 0.6142, 0.125, 0.1314], ["As", 0.8858, 0.375, 0.1314], ["As", 0.6142, 0.625, 0.1314], ["As", 0.8858, 0.875, 0.1314], ["Al", 0.0115, 0.9861, 0.0902], ["In", 0.2567, 0.2454, 0.0884], ["Al", 0.9973, 0.507, 0.0895], ["In", 0.2574, 0.7423, 0.0851], ["Al", 0.4977, 0.9993, 0.087], ["In", 0.7628, 0.2388, 0.0902], ["Al", 0.498, 0.4979, 0.0886], ["In", 0.7457, 0.759, 0.0865], ["As", 0.1155, 0.3805, 0.0498], ["As", 0.3972, 0.133, 0.0406], ["As", 0.1084, 0.8605, 0.0435], ["As", 0.3984, 0.6189, 0.0396], ["As", 0.6112, 0.3567, 0.053], ["As", 0.9018, 0.1114, 0.0486], ["As", 0.6038, 0.8763, 0.0412], ["As", 0.8978, 0.6397, 0.0447], ["Al", 0.0134, 0.2453, 0.0094], ["In", 0.2277, 0.0178, 0.0103], ["Al", 0.9774, 0.753, 0.9824], ["In", 0.2654, 0.471, 0.0032], ["Al", 0.544, 0.2454, 0.9902], ["In", 0.737, 0.0274, 0.0071], ["Al", 0.543, 0.7256, 0.9834], ["In", 0.7433, 0.5051, 0.0229], ["Si", 0.3929, 0.4281, 0.4999], ["O", 0.4263, 0.5557, 0.7241], ["Si", 0.0085, 0.4788, 0.8615], ["O", 0.1254, 0.3956, 0.6374], ["O", 0.0302, 0.0813, 0.6418], ["O", 0.2303, 0.8802, 0.9434], ["O", 0.3977, 0.8648, 0.7655], ["O", 0.017, 0.8861, 0.9611], ["Si", 0.4512, 0.2053, 0.5308], ["Si", 0.7289, 0.7487, 0.5819], ["O", 0.4798, 0.5253, 0.4829], ["Ba", 0.3602, 0.4658, 0.8821], ["Si", 0.9923, 0.3759, 0.6498], ["Si", 0.3229, 0.783, 0.9281], ["Si", 0.2176, 0.1667, 0.5412], ["O", 0.1051, 0.658, 0.5307], ["O", 0.5593, 0.5162, 0.9098], ["Si", 0.3033, 0.8541, 0.7301], ["Si", 0.4698, 0.4243, 0.7191], ["Si", 0.1973, 0.3638, 0.8062], ["O", 0.5928, 0.9952, 0.7705], ["O", 0.9036, 0.5145, 0.4876], ["Si", 0.1681, 0.5283, 0.6413], ["O", 0.4292, 0.1895, 0.8045], ["O", 0.6057, 0.7349, 0.6052], ["O", 0.2773, 0.4515, 0.5254], ["O", 0.3404, 0.1979, 0.5618], ["O", 0.084, 0.7643, 0.8991], ["Si", 0.5279, 0.2367, 0.8336], ["O", 0.6018, 0.7763, 0.773], ["O", 0.8453, 0.7383, 0.9586], ["O", 0.4336, 0.6726, 0.6552], ["Si", 0.9061, 0.1369, 0.6496], ["Si", 0.2542, 0.862, 0.613], ["O", 0.094, 0.0065, 0.8146], ["Si", 0.8125, 0.5052, 0.7507], ["O", 0.384, 0.8956, 0.622], ["O", 0.9598, 0.142, 0.8611], ["O", 0.2494, 0.7765, 0.5754], ["O", 0.919, 0.2667, 0.6357], ["O", 0.5634, 0.4329, 0.6824], ["Si", 0.0997, 0.8838, 0.9238], ["O", 0.4489, 0.0126, 0.8986], ["O", 0.7481, 0.0235, 0.5455], ["O", 0.5675, 0.3703, 0.8335], ["Si", 0.0723, 0.0506, 0.5967], ["O", 0.3526, 0.8229, 0.8826], ["O", 0.1918, 0.5704, 0.5965], ["Si", 0.826, 0.9901, 0.5826], ["Si", 0.1457, 0.6847, 0.5749], ["O", 0.9642, 0.8091, 0.6734], ["O", 0.9303, 0.374, 0.8803], ["O", 0.8987, 0.32, 0.9886], ["Si", 0.82, 0.5143, 0.6025], ["Si", 0.7911, 0.2868, 0.961], ["Si", 0.7974, 0.8705, 0.8495], ["O", 0.7663, 0.7555, 0.8245], ["O", 0.3161, 0.0236, 0.8383], ["Si", 0.0109, 0.3643, 0.7446], ["O", 0.1197, 0.1665, 0.5755], ["Si", 0.4015, 0.9379, 0.8619], ["Si", 0.4281, 0.1405, 0.9146], ["Si", 0.6159, 0.4471, 0.7968], ["O", 0.1377, 0.3533, 0.7617], ["O", 0.2422, 0.3675, 0.9533], ["O", 0.8116, 0.0698, 0.6233], ["O", 0.125, 0.0529, 0.4557], ["O", 0.2258, 0.0402, 0.5242], ["O", 0.1842, 0.976, 0.6022], ["O", 0.9275, 0.481, 0.6297], ["Si", 0.4497, 0.947, 0.6612], ["Si", 0.5885, 0.471, 0.9526], ["Si", 0.1213, 0.6454, 0.9208], ["O", 0.7153, 0.7408, 0.5358], ["O", 0.6812, 0.1395, 0.4796], ["O", 0.0788, 0.2479, 0.9156], ["Si", 0.0597, 0.7457, 0.6497], ["O", 0.3254, 0.9355, 0.4634], ["Si", 0.6904, 0.0584, 0.7972], ["Ba", 0.6918, 0.5864, 0.4928], ["Si", 0.5202, 0.8831, 0.7846], ["O", 0.773, 0.4802, 0.7052], ["O", 0.1853, 0.261, 0.5069], ["O", 0.2743, 0.6946, 0.479], ["O", 0.0929, 0.4135, 0.8323], ["O", 0.9628, 0.9979, 0.5734], ["O", 0.2921, 0.1679, 0.9228], ["O", 0.1304, 0.8589, 0.4947], ["O", 0.0723, 0.6465, 0.9656], ["O", 0.0039, 0.3627, 0.697], ["O", 0.4715, 0.3415, 0.5256], ["O", 0.4917, 0.0719, 0.6573], ["Si", 0.0169, 0.0167, 0.8539], ["O", 0.8011, 0.0778, 0.7686], ["Si", 0.643, 0.0654, 0.5168], ["O", 0.4939, 0.1503, 0.9553], ["O", 0.5594, 0.9693, 0.4976], ["O", 0.5409, 0.4112, 0.7601], ["O", 0.7858, 0.8669, 0.5996], ["O", 0.8263, 0.4585, 0.5581], ["O", 0.6497, 0.6467, 0.675], ["O", 0.4164, 0.7659, 0.961], ["Si", 0.6736, 0.5075, 0.6727], ["O", 0.0609, 0.6783, 0.4553], ["O", 0.9257, 0.915, 0.8487], ["O", 0.9452, 0.4796, 0.7576], ["O", 0.723, 0.9739, 0.833], ["O", 0.5549, 0.8524, 0.6701], ["Si", 0.1531, 0.3991, 0.512], ["O", 0.7867, 0.9647, 0.9546], ["O", 0.7099, 0.472, 0.6279], ["O", 0.5632, 0.1437, 0.5476], ["O", 0.1808, 0.893, 0.7486], ["O", 0.7668, 0.8282, 0.8934], ["O", 0.384, 0.3267, 0.7102], ["O", 0.9342, 0.2546, 0.7584], ["O", 0.86, 0.3025, 0.5011], ["O", 0.8673, 0.1196, 0.6961], ["O", 0.8449, 0.221, 0.9229], ["O", 0.3617, 0.3803, 0.4544], ["O", 0.2619, 0.656, 0.9229], ["Si", 0.355, 0.6234, 0.6913], ["O", 0.7756, 0.6376, 0.7588], ["O", 0.041, 0.7361, 0.6009], ["O", 0.1881, 0.8058, 0.6509], ["Si", 0.2024, 0.9709, 0.4837], ["Si", 0.7597, 0.8374, 0.9421], ["Si", 0.3023, 0.1356, 0.8092], ["O", 0.6421, 0.1696, 0.8198], ["O", 0.7468, 0.4264, 0.7835], ["O", 0.4782, 0.2258, 0.8794], ["O", 0.635, 0.793, 0.9517], ["O", 0.2183, 0.2339, 0.8255], ["O", 0.502, 0.3778, 0.9703], ["O", 0.8117, 0.6501, 0.6001], ["Si", 0.9102, 0.414, 0.5212], ["O", 0.3086, 0.4348, 0.8127], ["O", 0.7225, 0.4105, 0.9536], ["O", 0.5004, 0.8934, 0.8322], ["O", 0.0205, 0.0502, 0.7448], ["O", 0.6207, 0.5812, 0.8129], ["Ba", 0.7828, 0.8805, 0.688], ["O", 0.2793, 0.5283, 0.6689], ["O", 0.0813, 0.6135, 0.6642], ["Si", 0.1908, 0.2428, 0.9435], ["O", 0.899, 0.9167, 0.4527], ["Ba", 0.7618, 0.5953, 0.8906], ["O", 0.9245, 0.5733, 0.8477], ["Si", 0.1447, 0.7206, 0.4899], ["Si", 0.5582, 0.7246, 0.6498], ["Si", 0.9554, 0.2446, 0.894], ["O", 0.0398, 0.4024, 0.5403], ["Si", 0.9076, 0.1289, 0.7429], ["O", 0.2929, 0.7239, 0.7159], ["Ba", 0.3458, 0.2216, 0.6515], ["O", 0.1354, 0.178, 0.9839], ["O", 0.0948, 0.5301, 0.897], ["Si", 0.1341, 0.0094, 0.7684], ["O", 0.245, 0.0929, 0.7676], ["O", 0.6954, 0.2066, 0.9832], ["Si", 0.6903, 0.6876, 0.7921], ["O", 0.3513, 0.9375, 0.6961], ["O", 0.4091, 0.1494, 0.4896], ["O", 0.1204, 0.4542, 0.4708], ["O", 0.6084, 0.5809, 0.9832], ["O", 0.0911, 0.99, 0.8937]]}, "structure_after_r2scan": {"lattice_angstrom": [[11.771, 0.0, 0.0], [0.0, 11.771, 0.0], [0.0, 0.0, 33.605]], "sites_fractional": [["Al", 0.9944, 0.0031, 0.429], ["In", 0.2374, 0.2508, 0.4271], ["Al", 0.9745, 0.5697, 0.4561], ["In", 0.2769, 0.7791, 0.427], ["Al", 0.4256, 0.042, 0.4669], ["In", 0.7701, 0.2517, 0.4502], ["Al", 0.4521, 0.4828, 0.4307], ["In", 0.7993, 0.813, 0.4186], ["As", 0.0925, 0.3797, 0.3929], ["As", 0.3935, 0.1218, 0.3966], ["As", 0.1139, 0.8746, 0.3875], ["As", 0.3891, 0.6314, 0.3865], ["As", 0.6147, 0.3721, 0.4022], ["As", 0.88, 0.1437, 0.3928], ["As", 0.5994, 0.8822, 0.3991], ["As", 0.8827, 0.623, 0.3922], ["Al", 0.0018, 0.2524, 0.3479], ["In", 0.2551, 0.0053, 0.3496], ["Al", 0.0004, 0.7453, 0.3482], ["In", 0.2397, 0.4916, 0.3502], ["Al", 0.5036, 0.2515, 0.3526], ["In", 0.7433, 0.0032, 0.3526], ["Al", 0.5136, 0.7582, 0.3487], ["In", 0.7414, 0.4941, 0.3518], ["As", 0.1142, 0.125, 0.3065], ["As", 0.3858, 0.375, 0.3065], ["As", 0.1142, 0.625, 0.3065], ["As", 0.3858, 0.875, 0.3065], ["As", 0.6142, 0.125, 0.3065], ["As", 0.8858, 0.375, 0.3065], ["As", 0.6142, 0.625, 0.3065], ["As", 0.8858, 0.875, 0.3065], ["Al", 0.0, 0.0, 0.2627], ["In", 0.25, 0.25, 0.2627], ["Al", 0.0, 0.5, 0.2627], ["In", 0.25, 0.75, 0.2627], ["Al", 0.5, 0.0, 0.2627], ["In", 0.75, 0.25, 0.2627], ["Al", 0.5, 0.5, 0.2627], ["In", 0.75, 0.75, 0.2627], ["As", 0.1142, 0.375, 0.2189], ["As", 0.3858, 0.125, 0.2189], ["As", 0.1142, 0.875, 0.2189], ["As", 0.3858, 0.625, 0.2189], ["As", 0.6142, 0.375, 0.2189], ["As", 0.8858, 0.125, 0.2189], ["As", 0.6142, 0.875, 0.2189], ["As", 0.8858, 0.625, 0.2189], ["Al", 0.0, 0.25, 0.1751], ["In", 0.25, 0.0, 0.1751], ["Al", 0.0, 0.75, 0.1751], ["In", 0.25, 0.5, 0.1751], ["Al", 0.5, 0.25, 0.1751], ["In", 0.75, 0.0, 0.1751], ["Al", 0.5, 0.75, 0.1751], ["In", 0.75, 0.5, 0.1751], ["As", 0.1142, 0.125, 0.1314], ["As", 0.3858, 0.375, 0.1314], ["As", 0.1142, 0.625, 0.1314], ["As", 0.3858, 0.875, 0.1314], ["As", 0.6142, 0.125, 0.1314], ["As", 0.8858, 0.375, 0.1314], ["As", 0.6142, 0.625, 0.1314], ["As", 0.8858, 0.875, 0.1314], ["Al", 0.0069, 0.9902, 0.09], ["In", 0.2516, 0.2536, 0.0882], ["Al", 0.992, 0.5094, 0.0898], ["In", 0.2555, 0.7478, 0.0846], ["Al", 0.4964, 0.0031, 0.0878], ["In", 0.7543, 0.2465, 0.0895], ["Al", 0.4927, 0.5007, 0.0857], ["In", 0.7372, 0.7665, 0.0867], ["As", 0.1042, 0.382, 0.0492], ["As", 0.397, 0.1417, 0.0414], ["As", 0.1045, 0.8637, 0.0431], ["As", 0.3846, 0.6205, 0.0335], ["As", 0.6032, 0.3571, 0.048], ["As", 0.892, 0.1133, 0.0488], ["As", 0.5906, 0.8772, 0.0414], ["As", 0.8884, 0.641, 0.0443], ["Al", 0.002, 0.2452, 0.0093], ["In", 0.224, 0.029, 0.0155], ["Al", 0.9676, 0.7306, 0.9816], ["In", 0.2181, 0.4957, 0.9971], ["Al", 0.535, 0.2311, 0.9857], ["In", 0.7302, 0.02, 0.0079], ["Al", 0.5178, 0.6936, 0.9736], ["In", 0.7352, 0.5065, 0.0185], ["Si", 0.3666, 0.4472, 0.4978], ["O", 0.4003, 0.5476, 0.7235], ["Si", 0.9845, 0.4572, 0.8553], ["O", 0.0897, 0.4104, 0.635], ["O", 0.9986, 0.0941, 0.6421], ["O", 0.2168, 0.8324, 0.9368], ["O", 0.3751, 0.8565, 0.7673], ["O", 0.0108, 0.8625, 0.9616], ["Si", 0.4161, 0.2253, 0.5308], ["Si", 0.6996, 0.76, 0.5835], ["O", 0.4588, 0.5401, 0.4812], ["Ba", 0.3568, 0.4389, 0.8797], ["Si", 0.9617, 0.3855, 0.6501], ["Si", 0.3012, 0.744, 0.914], ["Si", 0.1817, 0.1902, 0.5421], ["O", 0.0783, 0.6813, 0.5333], ["O", 0.5586, 0.4964, 0.9022], ["Si", 0.2833, 0.8522, 0.731], ["Si", 0.4434, 0.4163, 0.7193], ["Si", 0.1889, 0.3678, 0.8042], ["O", 0.5815, 0.9746, 0.767], ["O", 0.8652, 0.5392, 0.4908], ["Si", 0.1371, 0.5393, 0.642], ["O", 0.407, 0.1757, 0.8014], ["O", 0.5795, 0.7418, 0.6079], ["O", 0.249, 0.4762, 0.5208], ["O", 0.3063, 0.2203, 0.5621], ["O", 0.0448, 0.7361, 0.8989], ["Si", 0.5075, 0.2145, 0.8314], ["O", 0.5711, 0.7589, 0.7777], ["O", 0.8365, 0.718, 0.9554], ["O", 0.4085, 0.6613, 0.6534], ["Si", 0.8761, 0.1505, 0.6504], ["Si", 0.2213, 0.8826, 0.6167], ["O", 0.0672, 0.9875, 0.812], ["Si", 0.7876, 0.4962, 0.7508], ["O", 0.3515, 0.9159, 0.6261], ["O", 0.9409, 0.1072, 0.8617], ["O", 0.2219, 0.7928, 0.5802], ["O", 0.8845, 0.2794, 0.635], ["O", 0.5376, 0.4265, 0.6814], ["Si", 0.0846, 0.8528, 0.9224], ["O", 0.4031, 0.9916, 0.9005], ["O", 0.7122, 0.041, 0.5495], ["O", 0.5475, 0.3473, 0.8315], ["Si", 0.0404, 0.0667, 0.5969], ["O", 0.3218, 0.8038, 0.8706], ["O", 0.1646, 0.5861, 0.598], ["Si", 0.7941, 0.0025, 0.5848], ["Si", 0.1178, 0.7022, 0.5779], ["O", 0.9259, 0.8174, 0.6753], ["O", 0.9258, 0.3332, 0.864], ["O", 0.8896, 0.3137, 0.9852], ["Si", 0.7906, 0.5215, 0.6032], ["Si", 0.7831, 0.2755, 0.9582], ["Si", 0.7763, 0.8522, 0.8505], ["O", 0.7397, 0.7355, 0.8275], ["O", 0.2858, 0.0199, 0.8366], ["Si", 0.9919, 0.3625, 0.7441], ["O", 0.0814, 0.1836, 0.575], ["Si", 0.3688, 0.9302, 0.8593], ["Si", 0.4082, 0.1232, 0.9147], ["Si", 0.5942, 0.4295, 0.7963], ["O", 0.1179, 0.3608, 0.762], ["O", 0.2123, 0.3746, 0.9488], ["O", 0.7793, 0.0813, 0.6256], ["O", 0.1106, 0.0694, 0.4532], ["O", 0.1974, 0.0659, 0.5239], ["O", 0.153, 0.993, 0.6009], ["O", 0.8935, 0.4944, 0.6334], ["Si", 0.4276, 0.9494, 0.6652], ["Si", 0.5825, 0.4502, 0.9453], ["Si", 0.0905, 0.6165, 0.9171], ["O", 0.6814, 0.7633, 0.5376], ["O", 0.6591, 0.1766, 0.4872], ["O", 0.0658, 0.2304, 0.9121], ["Si", 0.0277, 0.7607, 0.6526], ["O", 0.3047, 0.9514, 0.4659], ["Si", 0.6745, 0.0408, 0.7951], ["Ba", 0.6601, 0.6304, 0.4874], ["Si", 0.4989, 0.8739, 0.7854], ["O", 0.747, 0.4736, 0.7049], ["O", 0.153, 0.2846, 0.5078], ["O", 0.2412, 0.7082, 0.4801], ["O", 0.1058, 0.4368, 0.8347], ["O", 0.9296, 0.0125, 0.5743], ["O", 0.2801, 0.173, 0.9237], ["O", 0.1076, 0.8819, 0.4971], ["O", 0.073, 0.6222, 0.9657], ["O", 0.9833, 0.3581, 0.6964], ["O", 0.4393, 0.3606, 0.5257], ["O", 0.4959, 0.0628, 0.6614], ["Si", 0.9991, 0.985, 0.8532], ["O", 0.7828, 0.0704, 0.7668], ["Si", 0.6139, 0.0903, 0.5196], ["O", 0.4839, 0.1271, 0.9535], ["O", 0.537, 0.9962, 0.4967], ["O", 0.5196, 0.4006, 0.7586], ["O", 0.7566, 0.878, 0.6016], ["O", 0.7998, 0.4594, 0.5603], ["O", 0.6212, 0.6423, 0.6769], ["O", 0.4097, 0.7076, 0.9386], ["Si", 0.6474, 0.505, 0.6734], ["O", 0.0212, 0.7073, 0.4601], ["O", 0.9086, 0.8824, 0.848], ["O", 0.9215, 0.4759, 0.7554], ["O", 0.711, 0.9562, 0.8302], ["O", 0.5208, 0.8434, 0.6741], ["Si", 0.1229, 0.4228, 0.5102], ["O", 0.7846, 0.9452, 0.9576], ["O", 0.6789, 0.4759, 0.6274], ["O", 0.5247, 0.1621, 0.5501], ["O", 0.1582, 0.8856, 0.7475], ["O", 0.7415, 0.8204, 0.895], ["O", 0.3632, 0.3176, 0.7064], ["O", 0.9219, 0.2504, 0.7597], ["O", 0.8556, 0.3192, 0.4985], ["O", 0.8416, 0.1327, 0.6969], ["O", 0.8354, 0.2114, 0.9198], ["O", 0.3429, 0.3932, 0.4525], ["O", 0.2288, 0.6218, 0.9075], ["Si", 0.3308, 0.6179, 0.6908], ["O", 0.7466, 0.626, 0.76], ["O", 0.0117, 0.7506, 0.6038], ["O", 0.1513, 0.8313, 0.6545], ["Si", 0.1812, 0.9907, 0.4845], ["Si", 0.7472, 0.8215, 0.9442], ["Si", 0.2766, 0.1318, 0.8075], ["O", 0.6211, 0.1492, 0.8171], ["O", 0.7242, 0.4099, 0.7816], ["O", 0.461, 0.1973, 0.8769], ["O", 0.6232, 0.7819, 0.9575], ["O", 0.1994, 0.2362, 0.8237], ["O", 0.4947, 0.3557, 0.9604], ["O", 0.7815, 0.6569, 0.5985], ["Si", 0.884, 0.4329, 0.5221], ["O", 0.3092, 0.4243, 0.8068], ["O", 0.7167, 0.3969, 0.9478], ["O", 0.4801, 0.9064, 0.8318], ["O", 0.9978, 0.0444, 0.7421], ["O", 0.5959, 0.561, 0.8136], ["Ba", 0.7453, 0.9025, 0.6873], ["O", 0.2479, 0.528, 0.6695], ["O", 0.0567, 0.6286, 0.6659], ["Si", 0.1728, 0.2441, 0.9422], ["O", 0.8856, 0.9277, 0.4496], ["Ba", 0.7622, 0.5834, 0.8913], ["O", 0.893, 0.5392, 0.8377], ["Si", 0.1146, 0.7441, 0.4923], ["Si", 0.5307, 0.7203, 0.6517], ["Si", 0.9444, 0.2198, 0.8897], ["O", 0.0149, 0.4336, 0.5405], ["Si", 0.8889, 0.1279, 0.7428], ["O", 0.2766, 0.7251, 0.7135], ["Ba", 0.4212, 0.2482, 0.641], ["O", 0.1235, 0.1829, 0.9836], ["O", 0.0227, 0.5093, 0.9001], ["Si", 0.1089, 0.0012, 0.7667], ["O", 0.2149, 0.09, 0.7668], ["O", 0.6867, 0.1957, 0.9798], ["Si", 0.6629, 0.6704, 0.7946], ["O", 0.3327, 0.945, 0.7004], ["O", 0.3791, 0.1704, 0.489], ["O", 0.0825, 0.476, 0.4692], ["O", 0.5956, 0.5606, 0.9757], ["O", 0.0801, 0.9564, 0.8909]]}, "definitions": "The barrier for holes is the channel's valence edge less the insulator's, and that for electrons is the insulator's conduction edge less the channel's. By our own rule, the glass's valence edge passes over one filled level for every 20 anions, which in oxides usually puts it 0.2 to 0.7 eV under the highest, and with nitrogen can put it further. Its conduction edge passes over up to as many empty levels that are spread over fewer than ten atoms.", "run_times": ["r²SCAN and HSE06 on the channel's crystal in our DFT code (8 atoms): 322 s on 16 vCPUs (Intel Xeon).", "melt, quench and vibrations of the glass with PET-MAD, 6 runs (113 atoms): 2,093 to 2,197 s each on 4 vCPUs (AMD EPYC).", "r²SCAN relaxation of the glass in our DFT code, 6 runs (113 atoms): 228 to 357 s each on 16 vCPUs (AMD EPYC, Intel Xeon).", "levels of the glass in our DFT code, once with HSE06 and twice with dielectric-dependent PBE0, 6 runs (113 atoms): 229 to 503 s each on 16 vCPUs (AMD EPYC, Intel Xeon).", "melt and quench of the insulator on the channel with PET-MAD, 10 runs (254 atoms): 744 to 1,403 s each on 16 vCPUs (AMD EPYC, Intel Xeon).", "r²SCAN relaxation of the stack in our DFT code, 10 runs (254 atoms): 277 to 635 s each on 16 vCPUs (AMD EPYC, Intel Xeon)."]}